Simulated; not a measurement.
{"formula": "Ba2Ag3Sb5", "space_group": "C2/c", "property": "plasma frequency and Fermi velocity", "method": {"name": "r²SCAN+rVV10", "program": "The DFT code and BoltzTraP2 26.3.1", "known_error": "In our tests on 28 metals, its plasma frequencies missed the measured ones by 13% in the median and were mostly too high, most of all in the magnets Fe and FeSn, at 1.7 and 2.6 times the measured."}, "notes": ["BoltzTraP2 interpolated the bands from 340 irreducible k-points. The sums over the Fermi surface are at 300 K, without spin–orbit coupling. The plasma frequency is Drude's, unscreened. All electrons are taken to have one mean free path λ, which isn't calculated. Correlations that make electrons heavier are left out."], "values": {"plasma_frequency_eV": 2.82, "rms_fermi_velocity_1e5_m_per_s": 4.8, "resistivity_times_mean_free_path_1e-16_ohm_m2": 32.7, "lowest_plasma_frequency_eV": 1.76, "highest_plasma_frequency_eV": 4.15, "resistivity_times_mean_free_path_along_best_axis_1e-16_ohm_m2": 16.8, "resistivity_times_mean_free_path_along_worst_axis_1e-16_ohm_m2": 63.4}, "structure": {"cell": {"a": 12.945, "b": 14.52, "c": 7.258, "beta": 122.66}, "sites": [["Ba", "8f", 0.2393, 0.1283, 0.2543], ["Ag", "4e", 0, 0.0194, 0.25], ["Ag", "8f", 0.1244, 0.3782, 0.0948], ["Sb", "4e", 0, 0.2796, 0.25], ["Sb", "4e", 0, 0.4889, 0.25], ["Sb", "4e", 0, 0.7518, 0.25], ["Sb", "8f", 0.1265, 0.11, 0.652]], "relaxed_in": "r²SCAN+rVV10", "starting_structure": "a calculated one from the Alexandria database"}, "ground_state": {"method": "r²SCAN+rVV10", "program": "dft", "energy_above_hull_meV_per_atom": 96, "magnetic_order": "none"}, "notes_on_the_results": {"notes": ["The plasma frequency is 4.15 eV along c, 1.86 along b and 1.76 normal to the bc plane, with a root mean square of 2.82. On their own k-mesh, these sums have 0.38 states per eV and atom at the Fermi level.", "The resistivity times λ is 16.8 × 10⁻¹⁶ Ω m² at 2° from c, 61.1 along b and 63.4 at 2° from the normal to the bc plane, with a harmonic mean of 32.7."]}, "run_times": {"this_property": ["r²SCAN+rVV10 single point with band energies, 5 runs (20 atoms, 90 k-points): from 19 s (bands at 51 k-points) to 71 s (bands at 340 k-points) on 16 vCPUs, summing to 4.2 min.", "BoltzTraP2, band interpolation and Boltzmann transport, 3 runs (20 atoms, 6 bands): from 3 s (51 irreducible k-points) to 4 s (340 irreducible k-points) on 4 vCPUs (Intel Xeon), summing to 10 s.", "Together these used 67 vCPU-minutes."]}}